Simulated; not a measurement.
{"material": "amorphous Si₅₄N₄₆ at 2.782 g/cm³", "nominal_atomic_percent": {"N": 46.0, "Si": 54.0}, "how_its_cells_were_made": "Learned potentials (NEPs) cooled 6 melts of about 100 atoms (starting temperature 3600 to 4400 K) at 6.8 to 31 K/ps, at the stated density. Of several coolings of each, the amorphous one of lowest energy was annealed by the learned potential PET-MAD. The amorphous ones were 6 from NEP89. VASP, in r²SCAN+rVV10 without spin, then relaxed each glass's atoms at 0 K. Springs hindered gas molecules from forming while it was hot. The density is an input. So fast a quench leaves far more dangling bonds than a real film has, and the composition may really crystallise or unmix.", "cell": "Number 4 of 6. One cell's values scatter about the glass's.", "atoms_in_the_cell": {"N": 46, "Si": 54}, "structure": {"method": "A learned potential's quench, last relaxed in r²SCAN+rVV10 by our DFT code.", "cubic_cell_side_angstrom": 10.885, "positions_angstrom": {"N": [[9.77, 3.06, 5.42], [4.93, 1.81, 7.3], [9.5, 0.52, 1.32], [4.63, 0.4, 9.86], [1.81, 10.74, 9.92], [1.07, 1.15, 3.06], [6.85, 7.3, 1.92], [7.36, 1.71, 5.91], [9.26, 4.05, 9.28], [7.01, 7.24, 6.81], [10.1, 3.04, 1.92], [8.89, 5.65, 2.71], [6.97, 0.14, 8.34], [4.55, 5.09, 8.7], [4.79, 6.62, 0.35], [0.04, 2.31, 10.03], [0.85, 4.91, 0.71], [5.23, 4.87, 2.62], [9.39, 1.45, 7.79], [3.56, 8.6, 9.9], [7.12, 5.68, 9.19], [8.55, 8.35, 8.78], [6.41, 1.46, 0.82], [3.31, 2.8, 2.87], [8.53, 10.04, 6.14], [7.9, 10.22, 10.79], [6.46, 4.23, 6.9], [2.89, 1.34, 5.39], [7.68, 3.31, 3.44], [9.18, 0.95, 3.9], [1.89, 2.28, 0.6], [8.7, 7.65, 4.7], [0.18, 0.44, 5.71], [4.57, 3.82, 0.36], [6.29, 2.87, 9.39], [3.57, 0.29, 1.66], [9.04, 6.56, 0.04], [6.18, 8.4, 9.33], [7.63, 4.1, 0.68], [5.25, 3.07, 4.75], [6.74, 5.6, 4.63], [5.46, 9.44, 0.97], [9.13, 8.56, 2.1], [3.31, 10.42, 7.56], [10.36, 9.16, 10.69], [2.29, 2.04, 8.35]], "Si": [[8.51, 6.98, 1.64], [5.09, 8.24, 10.59], [0.58, 6.71, 8.69], [8.42, 2.29, 4.65], [0.99, 7.35, 3.54], [3.51, 9.15, 6.34], [3.31, 1.2, 7.12], [8.11, 1.01, 0.27], [3.32, 10.2, 9.27], [3.94, 5.73, 7.16], [1.0, 5.98, 5.39], [6.19, 4.17, 3.83], [7.2, 7.27, 8.51], [1.06, 9.64, 0.16], [10.24, 1.4, 2.6], [2.66, 9.65, 1.94], [1.58, 1.55, 9.88], [7.42, 9.61, 9.31], [8.04, 0.58, 7.06], [9.71, 10.52, 4.93], [5.34, 6.51, 2.04], [3.84, 4.13, 1.93], [1.91, 5.82, 1.84], [6.26, 8.89, 2.44], [6.13, 4.39, 8.54], [2.14, 7.28, 7.07], [1.3, 3.24, 7.49], [2.39, 9.12, 4.18], [5.7, 9.5, 4.62], [5.05, 0.23, 0.68], [9.35, 2.27, 9.36], [10.4, 4.73, 8.11], [2.45, 1.57, 2.02], [1.78, 5.67, 10.32], [8.43, 5.97, 4.41], [9.84, 8.49, 3.7], [1.54, 0.45, 4.64], [2.49, 7.91, 0.29], [3.55, 2.78, 4.58], [7.57, 8.55, 5.68], [9.87, 4.77, 5.82], [5.99, 2.69, 6.25], [2.57, 4.37, 5.88], [4.09, 5.24, 10.32], [4.37, 7.72, 3.88], [10.57, 1.94, 6.54], [8.32, 5.1, 10.27], [5.69, 1.29, 8.78], [9.8, 7.79, 9.82], [0.41, 3.23, 0.62], [6.19, 3.1, 0.23], [6.1, 5.87, 6.19], [9.24, 9.77, 0.91], [8.64, 4.01, 2.16]]}}, "density": {"method": "It's an input.", "g_per_cm3": 2.78}, "pressure": {"method": "The static pressure at that density, in r²SCAN+rVV10 by our DFT code.", "known_error": "It was within 1.5 GPa of VASP's in 19 films. It depends on the quench, and isn't a prediction of a deposited film's stress.", "gpa": -1.3}, "thermal_conductivity": {"method": "Calculated by the harmonic theory of Allen and Feldman, in r²SCAN+rVV10 without spin, by our plane-wave PAW DFT code. That relaxed the cell's atoms again at its volume, to 0.003 eV/Å, and found its force constants by perturbation theory, at 500 eV and the k-point (¼, ¼, ¼). They were interpolated to 4×4×4 wavevectors, with the long-ranged forces of the Born charges. A mode's diffusivity sums its couplings to the others by the heat flux, and we gave that sum's delta function a Gaussian's standard deviation of 1.6 meV, which is four spacings of the lower half of the modes. The modes have Bose–Einstein statistics, and the structure is frozen at every temperature. Anharmonicity, the long free paths of sound waves, any electrons' heat and a film's interfaces are left out.", "known_error": "It failed its check, and can read far too low. For 17 films of silicon nitride, silicon and carbon at room temperature, it gave a median 0.7 of the measured value, and 0.4 to 1.0 for eight in ten. It told them apart no better than one constant does. Hydrogenated silicon came out at a third of the measured value, and a bulk diamond-like carbon at under a tenth. Three carbon films read 0.8 to 1.5 at room temperature, and 0.4 to 0.9 at 100 K.", "cautions": ["Some of these results are doubtful; see the notes after them."], "at_300_k_w_per_m_k": 1.16, "along_x_y_and_z_at_300_k_w_per_m_k": [1.07, 1.2, 1.23], "by_temperature_w_per_m_k": {"100 K": 0.472, "150 K": 0.738, "200 K": 0.93, "250 K": 1.07, "300 K": 1.16, "400 K": 1.29, "500 K": 1.36, "600 K": 1.41}, "notes_on_the_results": {"cautions": ["In this cell, halving or doubling the Gaussian changes the value at 100 K by 18%."]}}, "dielectric_response": {"method": "Perturbation theory in r²SCAN+rVV10 by our DFT code, on a shifted 2×2×2 mesh, with the ions' part from the harmonic modes at Γ. One soft mode can dominate that part in a cell.", "known_error": "These weren't checked against measurements, and defect levels in a quenched cell's gap can inflate them. In 16 cells the electronic constant was a median 7% above that of a method in VASP, and the static one 11%.", "electronic_dielectric_constant": 6.97, "static_dielectric_constant": 11.0, "mean_born_charges_e": {"N": -2.83, "Si": 2.41}}, "run_times": ["r²SCAN+rVV10 relaxation, perturbation theory with a field and Allen–Feldman sums in our DFT code (100 atoms): 619 s on 16 vCPUs (AMD EPYC)."]}